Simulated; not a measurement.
{"formula": "Y2Zr2GaSb", "space_group": "I4mm", "property": "magnetic ordering temperature, exchange couplings and magnons", "method": {"name": "r²SCAN linear response, with a classical Monte Carlo", "program": "The DFT code and UppASD 6.0.2"}, "notes": ["The spins are turned slightly, with all the electrons free to relax, and the energy is mapped on E = −Σ J e·e over pairs of unit vectors, so a positive J favours parallel spins.", "The model leaves out anisotropy, which can hold a collinear order against a small gain.", "The Curie–Weiss temperature is much rougher than an ordering temperature, and can have the wrong sign where couplings compete.", "A coupling's neighbours are the number of such pairs that an atom of its first site has, on average.", "An element's sites are numbered as they come in the structure.", "The values leave out spin–orbit coupling.", "The remaining notes are on the crystal's structure and ground state.", "r²SCAN can give a metal moments that are too large, or that the real one lacks, and can choose the wrong order."], "caution": "Some of these results are doubtful; see the notes after them.", "values": {"curie_temperature_K": null, "mean_field_temperature_K": null, "curie_weiss_temperature_K": 244, "model_keeps_the_order": false, "magnon_bandwidth_meV": null, "mean_spins_with_what_they_induce_μB": {"Y2": 0.98, "Zr": 0.89}, "chief_couplings": [{"pair": "Zr–Zr", "distance_Å": 3.03, "neighbours": 4, "J_meV": 15.8}, {"pair": "Zr–Zr", "distance_Å": 4.28, "neighbours": 2, "J_meV": -5.7}, {"pair": "Zr–Zr", "distance_Å": 4.28, "neighbours": 2, "J_meV": 4.2}, {"pair": "Zr–Zr", "distance_Å": 6.05, "neighbours": 4, "J_meV": -12.5}, {"pair": "Zr–Zr", "distance_Å": 9.57, "neighbours": 4, "J_meV": -5.5}, {"pair": "Zr–Zr", "distance_Å": 9.57, "neighbours": 4, "J_meV": 0.5}, {"pair": "Y2–Zr", "distance_Å": 3.71, "neighbours": 4, "J_meV": 2.7}, {"pair": "Y2–Zr", "distance_Å": 5.55, "neighbours": 4, "J_meV": 6.4}, {"pair": "Y2–Y2", "distance_Å": 4.28, "neighbours": 4, "J_meV": 12.6}]}, "structure": {"cell": {"a": 4.281, "c": 16.306}, "sites": [["Y", "2a", 0, 0, 0], ["Y", "2a", 0, 0, 0.3536], ["Zr", "4b", 0, 0.5, 0.1676], ["Ga", "2a", 0, 0, 0.545], ["Sb", "2a", 0, 0, 0.804]], "relaxed_in": "r²SCAN", "starting_structure": "a calculated one from the Open Quantum Materials Database"}, "ground_state": {"method": "r²SCAN", "program": "dft", "energy_above_hull_meV_per_atom": 44, "magnetic_order": "ferromagnetic"}, "notes_on_the_results": {"notes": ["In this calculation it is a metal. The moments on Y1 (0.48 μB) and Sb (0.15 μB) count as induced, and not as spins. Induced moments are by Hirshfeld's partitioning.", "All of one atom's couplings add up to: Y2 +99.8, Zr +40.8 meV. The model fades them out between 12 and 24 Å, and each sum is of the faded ones, though the chief couplings are given whole.", "Cooled in UppASD, the model ends in a spiral or canted state, 6.6 meV per spin below this order. That gain is 17.9% of the cooled state's energy. In that state the Zr–Zr pairs at 3.03 Å that are parallel in this order have a mean cosine of +0.34, and the Zr–Zr pairs at 6.05 Å that are parallel in this order have a mean cosine of −0.16.", "In a classical Monte Carlo (UppASD) the cooled state orders at 151 K, against 296 K in mean field. Since that state isn't the collinear order that was calculated, neither of its temperatures is given as a value. Couplings from small turns may not hold so far from the calculated order, so they suggest only that turning some spins would lower it. Moments this small change their size as they turn, which the model leaves out, so the temperatures may be wrong by a factor of two or more.", "The response is on a k-mesh of 576 points, with a smearing of 0.1 eV.", "A metal's distant couplings converge slowly. In our test on 142 metals of up to 16 atoms, by the force theorem, a k-mesh 1.5 times as fine, with the couplings faded out by 36 Å, changed the mean-field temperature by a median 1%. It changed those stiffnesses and magnon speeds that we would give as values by a median 3%, and one in ten by over 14%, and it reversed the order's stability against small turns in 9 of the metals."]}, "run_times": {"this_property": ["r²SCAN single point (6 atoms, 100 k-points, spin-polarised, light settings): 10 s on 4 vCPUs (AMD EPYC).", "r²SCAN single point with exchange couplings (6 atoms, 576 k-points, spin-polarised): 12 min on 16 vCPUs (Intel Xeon).", "UppASD, classical Heisenberg Monte Carlo temperature scan with the model's ground state (3 spins and 1,721 couplings per cell, supercells of some thousands of spins): 11 min on 4 vCPUs (AMD EPYC).", "Together these used 3.9 vCPU-hours."]}}